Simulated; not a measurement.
{"formula": "FeUCl6", "space_group": "C2/m", "property": "Mössbauer parameters", "of": {"nucleus": "57Fe"}, "method": {"name": "r²SCAN+rVV10", "program": "dft"}, "notes": ["The parameters are for atoms at rest. Velocities are for the γ ray of 14.41 keV. They are calculated without the U, on the structure and in the magnetic order that r²SCAN+U+rVV10 gave. The splitting has the sign of eQVzz, for the excited level's tabulated quadrupole moment Q of +160 mb (Stone, IAEA, INDC(NDS)-0833, 2021).", "The isomer shift is against α-iron, at room temperature, from the density at the nucleus by a straight line that is fitted to the measured shifts of 37 sites. It puts iron(III) oxides about 0.1 mm/s too high, and high-spin iron(II) salts as much too low. A negative field opposes the moment. The field isn't given as a value for a crystal with a gap, or with O, S, F, Cl or Br, since in high-spin iron(III) salts the functional gives only about 55% of the measured one, and in high-spin iron(II) salts the orbital and dipolar parts, which are left out, can cancel most of it.", "Spin–orbit coupling is left out, which can move the gradients at and beside U. In our tests it moved some heavy elements' by next to nothing, and Bi's in Bi₂Se₃ by over half.", "The gradients are those of the magnetic state, whose order, uneven filling of the orbitals or slight distortion can give a site a gradient or an asymmetry that the structure's symmetry forbids.", "The remaining notes are on the crystal's structure and ground state.", "A partly filled 5f shell has several states in r²SCAN, and a calculation can end in one that is up to 0.1 eV per atom above the lowest, with another gap and another ranking of the magnetic orders. In our tests against measurement, r²SCAN bound uranium's fluorides and chlorides too strongly, by 0.06 to 0.24 eV per atom, and most at its highest valences.", "The ground state's moments on uranium are the spins alone, without the orbital moments that spin–orbit coupling brings. The real moments on uranium, and their order, may be quite different, or they may vanish.", "r²SCAN puts the filled 5f levels of uranium too high and the empty ones too low, so the real gap may be much wider than r²SCAN's, as it was by 1.5 to 2 eV in our tests of three dioxides.", "r²SCAN+U+rVV10 can choose the wrong magnetic order, or give one to a crystal that really has none."], "caution": "The crystal's structure or ground state is in some doubt; see the notes after the results.", "structure": {"cell": {"a": 6.29, "b": 11.017, "c": 6.304, "beta": 108.02}, "sites": [["Fe", "2a", 0, 0, 0], ["U", "2d", 0, 0.5, 0.5], ["Cl", "4i", 0.2412, 0, 0.7614], ["Cl", "8j", 0.2383, 0.1609, 0.2406]], "relaxed_in": "r²SCAN+U+rVV10 (U = 2.5 eV on Fe)", "starting_structure": "a calculated one from the Alexandria database"}, "values": {"sites": {"Fe": {"isomer_shift_mm_per_s": 1.0, "quadrupole_splitting_mm_per_s": 2.84, "Vzz_1e21_V_per_m2": 16.9, "asymmetry": 0.25, "Vzz_axis": "towards a neighbouring Cl", "contact_hyperfine_field_T": null, "spin_moment_in_atomic_sphere_μB": 3.58}}}, "ground_state": {"method": "r²SCAN+U+rVV10", "program": "dft", "energy_above_hull_meV_per_atom": 56, "magnetic_order": "ferrimagnetic", "kind_of_order_is_decided_in_this_method": false}, "notes_on_the_results": {"notes": ["At Fe the calculation gives a contact hyperfine field of −22.9 T.", "By Löwdin's projections, Fe's d orbitals hold 6.29 electrons, and dxy + dx²−y² − (dxz + dyz)/2 − dz² is +0.79, with z along the axis of Vzz. These counts move charge from anions to cations, so they compare only between sites with like neighbours, and to about 0.03 electron. A positive imbalance makes Vzz more positive, but uneven p orbitals, which aren't counted, often outweigh it.", "The remaining notes are on the crystal's structure and ground state.", "The magnetic order is undecided, since the lowest states are too close to rank with confidence.", "The electrons with a U may settle in several states, and this is the lowest that a search found in this cell."]}, "run_times": {"this_property": ["r²SCAN+rVV10 single point (8 atoms, 45 k-points, spin-polarised): 98 s on 4 vCPUs (Intel Xeon).", "r²SCAN+rVV10 single point, 2 runs (8 atoms, 192 k-points, spin-polarised): 53 to 79 s each on 16 vCPUs (Intel Xeon).", "r²SCAN+rVV10 single point with electric field gradients (8 atoms, 192 k-points, spin-polarised): 36 s on 16 vCPUs (Intel Xeon).", "Together these used 51 vCPU-minutes."]}}